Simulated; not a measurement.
{"formula": "Ag6Au3In2", "space_group": "C2/m", "property": "orbital make-up of the electronic states", "method": {"name": "r²SCAN, with Löwdin's projections of the states", "program": "our DFT code", "known_error": "In our tests on 61 crystals, our DFT code and VASP agreed within 0.05 eV on a centre and 1 point on a share nine times in ten, but another choice of orbitals often changes a share by 10 to 60% of itself, and typically moves a centre by 0.1 eV, or by 0.3 for an early metal's d and 0.7 for a metal's p."}, "notes": ["Our DFT code projects the states on free atoms' orbitals, made orthogonal by Löwdin's method, and our own script averages over energy, so counts and shares are approximate.", "A shell's centre is the mean energy of the middle 80% of its filled states, over all its element's atoms, and its marks are the means around their 10% and 90% points. Its count includes its share of the bonds, so a formally empty shell has one too.", "Energies are from the Fermi level, and states are counted down to −12 eV, or −17 for In 5s and In 5p. A shell may have gaps between its marks, so its centre is a mean and needn't be a level. Weight in a distant band can pull a mark far out, and the centre too.", "Densities of states are of both spins, and are converged to about 5%, except beside narrow peaks and in dips. Those at the Fermi level are averaged over about 0.1 eV, so beside a steep edge they take in its tail.", "These states are calculated without spin–orbit coupling, which would split Au 5d and In 5p."], "caution": "Some of these results are doubtful; see the notes after them.", "structure": {"cell": {"a": 9.21, "b": 4.206, "c": 10.661, "beta": 105.88}, "sites": [["Ag", "4i", 0.274, 0, 0.9116], ["Ag", "4i", 0.3658, 0, 0.5457], ["Ag", "4i", 0.4514, 0, 0.1774], ["Au", "2a", 0, 0, 0], ["Au", "4i", 0.0923, 0, 0.6383], ["In", "4i", 0.1807, 0, 0.2723]], "relaxed_in": "r²SCAN", "starting_structure": "a calculated one from the Alexandria database"}, "values": {"filled_shells": {"Ag 4d": {"electrons_per_atom": 9.8, "centre_eV": -4.94, "lower_mark_eV": -6.3, "upper_mark_eV": -3.5}, "Au 5d": {"electrons_per_atom": 9.7, "centre_eV": -4.63, "lower_mark_eV": -6.2, "upper_mark_eV": -3.2}, "In 5s": {"electrons_per_atom": 1.4, "centre_eV": -6.04, "lower_mark_eV": -8.6, "upper_mark_eV": -1.1}, "In 5p": {"electrons_per_atom": 2.6, "centre_eV": -3.64, "lower_mark_eV": -6.8, "upper_mark_eV": -0.5}}, "states_at_the_fermi_level_per_eV_per_atom": 0.27, "mean_states_per_eV_per_atom_in_ranges_from_the_fermi_level": {"−1.5 to 0 eV": 0.28, "−0.3 to 0 eV": 0.27, "0 to 0.3 eV": 0.28, "0 to 1.5 eV": 0.25}, "shares_at_the_fermi_level_percent": {"In 5p": 33, "Ag 4d": 9, "In 5s": 8, "Au 5d": 7, "the rest": 42}, "states_at_the_fermi_level_per_eV_per_atom_of_its_element": {"Ag 4d": 0.047, "Au 5d": 0.073, "In 5s": 0.11, "In 5p": 0.5}}, "ground_state": {"method": "r²SCAN", "program": "our DFT code", "energy_above_hull_meV_per_atom": 21, "magnetic_order": "none"}, "notes_on_the_results": {"notes": ["Within 1.5 eV of the Fermi level the density of states, per eV and atom and averaged over about 0.1 eV, is highest (0.30) at the lower end of that range. Within 1.5 eV of the Fermi level it is lowest (0.22) at +1.35 eV.", "The rest of the states lies in shells that aren't named, such as most elements' outer s, or in no orbital, as between the atoms. At the Fermi level it is so large that the named shells are a poor description. Most metals' empty p shells aren't projected on, so their neighbours' counts and shares take in part of that weight."]}, "run_times": {"this_property": ["Our DFT code, r²SCAN single point with density of states (11 atoms, 10×10×10 k-mesh, 18×18×18 k-mesh for the density of states): 3.2 min on 16 vCPUs (AMD EPYC)."]}}